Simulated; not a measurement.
{"formula": "Ir2S3", "space_group": "Pbcn", "property": "relaxed structure and formation energy", "method": {"name": "r²SCAN", "program": "dft", "known_error": "On compounds other than oxides and halides in our tests, it missed measured formation enthalpies by 0.06 eV per atom and volumes by 1.6% on average. Its competing phases and elements may have used one too. Put on one zero, their energies agreed within 0.13 meV per atom in nine of ten, but about one magnetic run in fifty ended in another state."}, "notes": ["A learned potential took the relaxation's first steps, and DFT finished it. No distortion of lower symmetry was looked for, except any that an order of spins or orbitals brings, so the crystal may be unstable against one.", "The values with spin–orbit coupling rest on a further run, with no atom moved. All the others leave it out.", "The hull is built from a list of measured and predicted phases of these elements, in the same method. Most of those were relaxed by a learned potential and then loosely by DFT, which in a few left the potential's cell as it was.", "In our tests the cohesive energies of 22 transition metals missed by 0.4 eV per atom on average, and a compound carries its elements' errors in proportion.", "A label such as S1 counts that element's sites, in the structure's order.", "The formation energy is relative to fcc Ir and orthorhombic S₈."], "structure": {"cell": {"a": 8.502, "b": 6.027, "c": 6.167}, "sites": [["Ir", "8d", 0.1078, 0.2493, 0.0297], ["S", "4c", 0, 0.5452, 0.25], ["S", "8d", 0.1502, 0.1093, 0.391]], "relaxed_in": "r²SCAN", "before_relaxation": {"source": "a calculated one from the Materials Project", "space_group": "Pbcn", "cell": {"a": 8.514, "b": 6.04, "c": 6.175}, "sites": [["Ir", "8d", 0.108, 0.2492, 0.0296], ["S", "4c", 0, 0.5447, 0.25], ["S", "8d", 0.1501, 0.1094, 0.3911]]}}, "values": {"formation_energy_eV_per_atom": -0.505, "energy_above_hull_meV_per_atom": 0, "cohesive_energy_eV_per_atom": 5.13, "band_gap_eV": 1.08, "gap_is_direct": false, "least_direct_gap_eV": 1.13, "density_g_per_cm3": 10.1, "volume_Å3_per_atom": 15.8, "magnetic_order": "none", "formation_energy_with_spin_orbit_eV_per_atom": -0.5, "band_gap_with_spin_orbit_eV": 1.04, "least_direct_gap_with_spin_orbit_eV": 1.08, "dimensions_of_bonding": 3, "is_polar": false, "nearest_neighbours_Å": {"Ir–S": 2.31}, "neighbours": {"Ir": "6 S at 2.31 to 2.42 Å [IrS₆ octahedron, angles 78 to 109°]", "S1": "4 Ir (2 at 2.31 and 2 at 2.42 Å)", "S2": "4 Ir at 2.35 to 2.41 Å"}, "shortest_distances_of_other_pairs_Å": {"Ir–Ir": 3.28}, "lowest_mixture_of_other_formulas": [{"formula": "Ir3S4", "space_group": "C2/m", "share_of_atoms": 0.7, "formation_energy_eV_per_atom": -0.472, "structure_is_by_analogy": true}, {"formula": "IrS2", "space_group": "Pnma", "share_of_atoms": 0.3, "formation_energy_eV_per_atom": -0.52, "structure_is_from": "the Materials Project"}], "energy_above_that_mixture_meV_per_atom": -18}, "measured": ["The measured enthalpy of formation is −0.49 eV per atom, at 298 K, taken here to be of the form with space group Pbcn (quoted by Stevanović et al., Physical Review B, 2012).", "A measured enthalpy of formation is usually for about 298 K, and from the elements in their standard states. It includes zero-point motion and the heat that the compound and its elements take up from 0 K, which a calculated formation energy leaves out.", "Measured: cohesive energy 5.06 eV per atom.", "Measured: density 10.2 g/cm³ (orthorhombic, 298 K).", "Measured: density 10.2 g/cm³.", "Measured: formation enthalpy -234 kJ/mol.", "Measured: formation enthalpy -56 kcal/mol (298 K)."], "notes_on_the_results": {"notes": ["Through its 6 S, Ir shares a face with 1 Ir, edges with 2 Ir, and corners with 11 Ir (Ir–S–Ir 109 to 131°).", "Another structure of this formula, one from the Materials Project in space group R-3c, lies 1 meV per atom below the crystal, which counts as a tie, and its volume is about 4% larger.", "The relaxed crystal is itself among the listed phases, one from the Materials Project, and the Materials Project or the COD lists a sample in its space group.", "No moments survive from a start with parallel spins.", "The band gap is indirect, from Γ to a point near k = (0, 0.27, 0). At their nearest, the two edges' k-points lie 0.28 Å⁻¹ apart. The least direct gap lies at Γ. Here k is in the reciprocal axes of the conventional cell.", "At its size, the gap in r²SCAN is typically 20 to 40% too narrow, by our tests, and can be under half the real one."]}, "run_times": {"relaxation_and_ground_state": ["r²SCAN single point, 3 runs (20 atoms): from 10 s (36 k-points, spin-polarised) to 11 s (24 k-points) on 4 vCPUs (AMD EPYC), summing to 32 s.", "r²SCAN relaxation (20 atoms, 36 k-points, 6 steps): 6 s on 16 vCPUs (AMD EPYC).", "r²SCAN single point with band energies (20 atoms, 36 k-points, bands at 73 k-points): 10 s on 16 vCPUs (AMD EPYC).", "r²SCAN single point with band energies, 2 runs (20 atoms, 36 k-points): 14 s (bands at 10 k-points) and 19 s (bands at 21 k-points) on 4 vCPUs (AMD EPYC).", "r²SCAN+SOC single point with band energies (20 atoms, 24 k-points, bands at 15 k-points): 11 s on 16 vCPUs (AMD EPYC).", "Together these used 12 vCPU-minutes."]}}